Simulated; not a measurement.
{"formula": "BaAsF5", "space_group": "P-1", "property": "large polarons", "method": {"name": "r²SCAN, by Fröhlich's model and Feynman's solution of it, from the band masses, the Born charges and the vibrations at Γ", "program": "dft", "known_error": "In our tests on six simple semiconductors and halides, the electrons' coupling lay within 20% of the value that follows from measurements in five (listed by Devreese, arXiv:cond-mat/0004497) and was half of it in CuCl (whose measured phonon we took from memory), and holes, edges of d or f bands and compounds of Pb, Bi or Po weren't tested."}, "notes": ["Spin–orbit coupling is left out. Where an edge is made of the levels of As, other than s levels, it can change that carrier's mass severalfold, and the other values change with the mass.", "Masses are in electron masses, at the polar phonons' energy from each band edge, and α is the Fröhlich coupling. The model leaves out short-range forces, which can trap a carrier whatever its α.", "Here k is in the reciprocal vectors of the cell that is given.", "The remaining notes are on the crystal's structure and ground state.", "The gap of a halide in r²SCAN is typically 25 to 35% too narrow, by our tests."], "values": {"electron_frohlich_coupling": 11.4, "electron_polaron_binding_meV": null, "electron_polaron_mass_m_e": null, "hole_frohlich_coupling": 19.9, "hole_polaron_binding_meV": null, "hole_polaron_mass_m_e": null, "mean_longitudinal_polar_phonon_meV": 38}, "structure": {"cell": {"a": 4.587, "b": 6.044, "c": 8.267, "alpha": 91.64, "beta": 103.64, "gamma": 90.13}, "sites": [["Ba", "2i", 0.1918, 0.2631, 0.3563], ["As", "2i", 0.323, 0.2186, 0.8441], ["F", "2i", 0.0596, 0.7401, 0.2565], ["F", "2i", 0.221, 0.956, 0.912], ["F", "2i", 0.2481, 0.3443, 0.0348], ["F", "2i", 0.3043, 0.5229, 0.6239], ["F", "2i", 0.3115, 0.0141, 0.6251]], "relaxed_in": "r²SCAN", "starting_structure": "a guess, made by putting other elements into another crystal's structure, and relaxing or resizing it with learned potentials"}, "ground_state": {"method": "r²SCAN", "program": "dft", "energy_above_hull_meV_per_atom": 0, "magnetic_order": "none"}, "notes_on_the_results": {"notes": ["ε∞ is 2.47 and ε₀ is 10.9, and 1/ε∞ − 1/ε₀, as a mean over directions, is 0.310. The longitudinal polar modes that screen most lie between 15 and 76 meV. One mean stands for them only roughly.", "Electrons, at the zone-boundary point k = (0, 0.5, −0.5): the conductivity mass is 3.3, and α uses ⟨√m⟩² = 3.4. Summed over the polar modes, α is 11.36, and with a mean phonon of 38 meV the length √(ħ/2mω) is 5.5 Å. The polaron is bound by 624 meV, and its mass is 780. By direction and band, the masses run from about 2.2 to 7.0 or more, so one mass stands for them only roughly. The polaron's binding and mass count as no value, since so strongly coupled a carrier may well trap itself and hop, which a large polaron's model doesn't describe. Another valley at a point near k = (0.43, 0.23, −0.51), 0.09 eV further from the gap, is left out.", "Holes, at the zone-boundary point k = (0.5, 0.5, −0.5): the conductivity mass is 10, and α uses ⟨√m⟩² = 11, over 2 bands. Summed over the polar modes, α is 19.85, and with a mean phonon of 39 meV the length √(ħ/2mω) is 3.0 Å. The polaron is bound by 1720 meV, and its mass is 38000. With the band's anisotropy, the coupling adds to the polaron's mass, to first order, as α = 24.53 would in a round band. The bands' mixing, which is left out, would make the polaron heavier. By direction and band, the masses run from about 2.7 to 43 or more, so one mass stands for them only roughly. The polaron's binding and mass count as no value, since so strongly coupled a carrier may well trap itself and hop, which a large polaron's model doesn't describe. Many carriers would lie further from the edge than the band was followed, so the conductivity mass and the polaron's mass are rough.", "Each band within 0.12 eV of an edge is calculated out to 0.4 Å⁻¹ from it, and interpolated smoothly between the calculated directions. The conductivity mass is from the carriers' mean squared speed in those bands, by Boltzmann's weights. Their kT is set to two fifths of the phonons' energy, so that a parabolic band's current would be carried at that energy.", "For the coupling and the range of masses, a band is taken as a parabola in each direction, which understates α and the polaron's mass where it flattens further out. Where it doesn't reach the phonons' energy, the parabola is fitted where it comes nearest to that, and is rough. In the coupling, a split-off band counts by its Boltzmann factor at 300 K, or is left out if it's over 0.04 eV away and flat in some direction. A polaron's mass is the conductivity mass times the factor that Feynman's whole solution gives for the ellipsoid that best fits its band."]}, "run_times": {"this_property": ["r²SCAN DFPT Γ-point phonons, permittivity and Born charges with their ground state (14 atoms, 40 k-points, further k-points of its own for the field's response): 37 s on 16 vCPUs (Intel Xeon).", "r²SCAN single point with band energies, 2 runs (14 atoms, 40 k-points, bands at 189 k-points): 13 to 14 s each on 16 vCPUs (Intel Xeon).", "r²SCAN single point with band energies, 3 runs (14 atoms, 40 k-points, bands at 15 k-points): 15 to 16 s each on 4 vCPUs (Intel Xeon), summing to 46 s.", "Together these used 20 vCPU-minutes."]}}